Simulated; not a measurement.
{"formula": "Co2ZnAl", "space_group": "Fm-3m", "property": "plasma frequency and Fermi velocity", "method": {"name": "r²SCAN", "program": "The DFT code and BoltzTraP2 26.3.1", "known_error": "In our tests on 28 metals, its plasma frequencies missed the measured ones by 13% in the median and were mostly too high, most of all in the magnets Fe and FeSn, at 1.7 and 2.6 times the measured."}, "notes": ["BoltzTraP2 interpolated the bands from 213 irreducible k-points. The sums over the Fermi surface are at 300 K, without spin–orbit coupling, averaged over magnetic domains. The plasma frequency is Drude's, unscreened. All electrons are taken to have one mean free path λ, which isn't calculated. Correlations that make electrons heavier are left out.", "These are the figures of the magnetic order that is given, and can change much with that order.", "The remaining notes are on the crystal's structure and ground state.", "r²SCAN puts the magnetic metals Cr, Fe and Co too low in energy beside many of their compounds, so one that has been made can seem unstable, most of all where that element is among its competing phases.", "r²SCAN can give a metal moments that are too large, or that the real one lacks, and can choose the wrong order."], "values": {"plasma_frequency_eV": 4.5, "rms_fermi_velocity_1e5_m_per_s": 5.35, "resistivity_times_mean_free_path_1e-16_ohm_m2": 13.3}, "structure": {"cell": {"a": 5.685}, "sites": [["Co", "8c", 0.25, 0.25, 0.25], ["Zn", "4a", 0, 0, 0], ["Al", "4b", 0.5, 0.5, 0.5]], "relaxed_in": "r²SCAN", "starting_structure": "a calculated one from the Alexandria database"}, "ground_state": {"method": "r²SCAN", "program": "dft", "energy_above_hull_meV_per_atom": 96, "magnetic_order": "antiferromagnetic"}, "notes_on_the_results": {"notes": ["On their own k-mesh, these sums have 0.31 states per eV and atom at the Fermi level."]}, "run_times": {"this_property": ["r²SCAN single point with band energies, 3 runs (8 atoms, 2,916 k-points, spin-polarised): from 13 s (bands at 213 k-points) to 27 s (bands at 320 k-points) on 16 vCPUs, summing to 64 s.", "BoltzTraP2, band interpolation and Boltzmann transport, 2 runs (8 atoms, 10 bands): 8 s (98 irreducible k-points) and 9 s (213 irreducible k-points) on 4 vCPUs (AMD EPYC).", "Together these used 18 vCPU-minutes."]}}